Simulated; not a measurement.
{"formula": "Sr3Pd4Sn4", "space_group": "C2/m", "property": "optical response and colour of a metal", "method": {"name": "r²SCAN", "program": "dft", "known_error": "In our tests on 21 metals, its reflectance near 633 nm missed the measured one by 4 percentage points in the median, but by 19 to 28 in copper, TiN and AuAl₂, and in an earlier test by 38 in VN."}, "notes": ["The spectrum is that of independent particles, without local fields or spin–orbit coupling. The free electrons' damping isn't calculated, but taken as 0.1 eV. The transitions between bands are smeared by 0.1 eV, and their lifetimes, which would smooth peaks and dips, are left out.", "The lowest plasmon is taken as the first energy at which ε₁ rises through zero with an ε₂ under 2, or under 5 if that zero is sharp. The strongest peak of energy loss can lie far higher. Over 8 eV ε₁ often grazes zero, so the plasmon can be many eV wide, and another zero could have counted. Its energy hasn't been tested against measurement."], "values": {"unscreened_plasma_energy_of_free_electrons_eV": 3.8, "least_unscreened_plasma_energy_over_polarisations_eV": 2.45, "polarisation_of_plasmon_and_onset": "in the direction in which the crystal conducts best", "lowest_plasmon_eV": 11.39, "interband_onset_eV": null, "reflectance_percent": {"450 nm": 46, "550 nm": 52, "633 nm": 58, "650 nm": 58}, "permittivity_at_633_nm": {"ε1": -6.1, "ε2": 8.9}, "interband_ε2": {"0.5 eV": 52, "0.75 eV": 36, "1 eV": 30, "1.25 eV": 23, "1.5 eV": 17, "2 eV": 8.3, "3 eV": 5.8, "5 eV": 5.4}, "plasmonic_quality_−ε1/ε2_at_633_nm": 0.69, "colour_CIELAB": {"L*": 78, "a*": 2, "b*": 8, "C*": 8}, "sunlight_absorbed_by_an_opaque_piece_percent": 41, "daylight_through_a_10_nm_film_percent": 43, "width_of_hyperbolic_range_eV": 0.0, "absorption_of_a_small_sphere_in_water_um2_per_um3": {"400 to 700 nm": 31, "700 to 1350 nm": 8.5}, "mean_interband_ε2_from_800_to_2500_nm": 30}, "structure": {"cell": {"a": 26.653, "b": 4.665, "c": 4.643, "beta": 98.9}, "sites": [["Sr", "2a", 0, 0, 0], ["Sr", "4i", 0.1492, 0, 0.6408], ["Pd", "4i", 0.2482, 0, 0.2819], ["Pd", "4i", 0.3987, 0, 0.9101], ["Sn", "4i", 0.2985, 0, 0.8238], ["Sn", "4i", 0.4468, 0, 0.4533]], "relaxed_in": "r²SCAN", "starting_structure": "a calculated one from the Alexandria database"}, "ground_state": {"method": "r²SCAN", "program": "dft", "energy_above_hull_meV_per_atom": 26, "magnetic_order": "none"}, "notes_on_the_results": {"notes": ["A reflectance is a flat surface's at normal incidence, and the colour is that of its mirror reflection in daylight. They and ε are means over polarisations. The film is free-standing, and the sunlight is AM1.5G. The sphere is far smaller than the wavelength, and a value for a range is a mean over photon energy.", "The crystal is so anisotropic that the film is calculated from the whole tensor of ε, and not from its mean. The film's value is the daylight that passes through flat grains which are much wider than the wavelength, averaged over all their orientations, for unpolarised light that falls face on. A single crystal 10 nm thick would pass 38 to 47%, depending on its orientation. A film whose grains are far smaller than its thickness would pass 44%, by Bruggeman's effective medium. We haven't tested either model of the grains against a measured film, and grains of a size between them can give a value outside both.", "The free electrons' plasma energy is 3.80 eV (4.6 along c, 4.0 along b and 2.5 perpendicular to the bc plane). The plasmon is given for light polarised in the direction in which the crystal conducts best. That polarisation's ε₁ first rises through zero at 3.27 eV, but with an ε₂ of 5.4 that is too damped to count as a plasmon. The lowest zero that is sharp, or has little loss, is the plasmon at 11.39 eV.", "For light polarised in the direction in which the crystal conducts best, the ε₂ of the transitions between bands is already over 1 at 0.3 eV, the lowest energy that is looked at, so no onset is given. A clear window, in which it stays under 1 just above the plasmon, is looked for only where the plasmon lies under 5 eV.", "At 633 nm, by axis, ε is −16 + 8.1i perpendicular to the bc plane, −6.8 + 10i along c and 4.4 + 8.6i along b. Depending on the polarisation, the reflectance runs from 34 to 81%, a contrast of 48 points by the unrounded values.", "Between 0.5 and 5 eV, a small sphere of it in water absorbs with its most prominent peak at 2.92 eV, where its cross-section for each volume is 51 μm² per μm³ and ε is −2.2 + 3.7i for the polarisation that absorbs most. By 5 eV that cross-section has risen further, to 75. The sphere's plasmon needs ε₁ near −3.5 and a small ε₂.", "From 4.36 eV to 7.65 eV, ε₁ is negative for one polarisation and positive for another, and that is the widest of several such stretches. But to count as hyperbolic it has to be larger in size than ε₂ in both, and no such range is 0.05 eV wide. Within that stretch it comes nearest at 4.90 eV, where ε is −1.7 + 7.6i nearly perpendicular to the bc plane and 1.1 + 5.0i along b."]}, "run_times": {"this_property": ["r²SCAN single point with independent-particle optics (11 atoms, 224 k-points, 112-point k-mesh for the optics, 197 bands, k·p interpolation between the k-points): 1.8 min on 16 vCPUs (Intel Xeon)."]}}